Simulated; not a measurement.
{"formula": "Li3BrCl2", "space_group": "Fdd2", "property": "relaxed structure and formation energy", "method": {"name": "r²SCAN", "program": "dft", "known_error": "On oxides and halides in our tests, it missed measured formation enthalpies by 0.07 eV per atom and volumes by 1% on average. Its competing phases and elements may have used any of our builds. Put on one zero, their energies agreed within 0.13 meV per atom in nine of ten, but about one magnetic run in fifty ended in another state."}, "notes": ["A learned potential took the relaxation's first steps, and DFT finished it. No distortion of lower symmetry was looked for, except any that an order of spins or orbitals brings, so the crystal may be unstable against one.", "The hull is built from a list of measured and predicted phases of these elements, in the same method. Most of those were relaxed by a learned potential and then loosely by DFT, which in a few left the potential's cell as it was.", "A label such as Li1 counts that element's sites, in the structure's order.", "The formation energy is relative to bcc Li, solid Br₂ and Cl₂ molecules.", "Our list of phases has no other structure of this formula, so none was compared.", "The gap of a halide in r²SCAN is typically 25 to 35% too narrow, by our tests."], "structure": {"cell": {"a": 7.914, "b": 23.735, "c": 11.179}, "sites": [["Li", "16b", -0.0006, 0.2445, 0], ["Li", "16b", 0.0109, 0.4197, 0.9932], ["Li", "16b", 0.0114, 0.0825, 0.9891], ["Br", "16b", 0.0009, 0.1688, 0.3694], ["Cl", "8a", 0, 0, 0.3689], ["Cl", "8a", 0, 0, 0.8685], ["Cl", "16b", -0.0002, 0.1654, 0.8691]], "relaxed_in": "r²SCAN", "before_relaxation": {"source": "a calculated one from the Alexandria database", "space_group": "Fdd2", "cell": {"a": 8.006, "b": 24.071, "c": 11.269}, "sites": [["Li", "16b", 0.0002, 0.245, 0], ["Li", "16b", 0.011, 0.4199, 0.9941], ["Li", "16b", 0.0115, 0.0827, 0.989], ["Br", "16b", 0.0027, 0.168, 0.3708], ["Cl", "8a", 0, 0, 0.3698], ["Cl", "8a", 0, 0, 0.8692], ["Cl", "16b", 0.0001, 0.1658, 0.8697]]}}, "values": {"formation_energy_eV_per_atom": -1.953, "energy_above_hull_meV_per_atom": 8, "cohesive_energy_eV_per_atom": 3.4, "band_gap_eV": 6.05, "gap_is_direct": true, "least_direct_gap_eV": 6.05, "density_g_per_cm3": 2.17, "volume_Å3_per_atom": 21.87, "magnetic_order": "none", "dimensions_of_bonding": 3, "is_polar": true, "nearest_neighbours_Å": {"Li–Cl": 2.36, "Li–Br": 2.51}, "neighbours": {"Li1 and Li3": "3 Cl at 2.38 to 2.39 Å and 1 Br at 2.52 Å [LiCl₃Br tetrahedron, angles 106 to 113°]", "Li2": "2 Cl at 2.36 Å and 2 Br at 2.51 and 2.52 Å [LiCl₂Br₂ tetrahedron, angles 106 to 114°]", "Br": "4 Li (1 at 2.51 and 3 at 2.52 Å)", "Cl1, Cl2 and Cl3": "4 Li at 2.36 to 2.39 Å"}, "shortest_distances_of_other_pairs_Å": {"Li–Li": 3.78}, "lowest_mixture_of_other_formulas": [{"formula": "LiCl", "space_group": "Fm-3m", "share_of_atoms": 0.667, "formation_energy_eV_per_atom": -2.071, "structure_is_from": "the Materials Project"}, {"formula": "LiBr", "space_group": "P6_3mc", "share_of_atoms": 0.333, "formation_energy_eV_per_atom": -1.743, "structure_is_from": "the Materials Project"}], "energy_above_that_mixture_meV_per_atom": 8}, "notes_on_the_results": {"notes": ["Through their 1 Br and 3 Cl, Li1 and Li3 each share corners with 12 Li (Li–Cl/Br–Li 106 to 113°). Through its 2 Br and 2 Cl, Li2 shares corners with 12 Li (Li–Cl/Br–Li 106 to 111°).", "The LiBr in the mixture lies 7 meV per atom below its usual form, which is in space group Fm-3m (COD 9008664).", "The relaxed crystal is itself among the listed phases, one from Alexandria.", "No moments survive from a start with parallel spins.", "The band gap is direct, at Γ."]}, "run_times": {"relaxation_and_ground_state": ["The learned potential PET-MAD, first guess at the structure, which DFT may not use (24 atoms): 12 s on 4 vCPUs (AMD EPYC).", "r²SCAN single point (24 atoms, 25 k-points, spin-polarised): 54 s on 4 vCPUs (Intel Xeon).", "r²SCAN single point (24 atoms, 96 k-points): 9 s on 16 vCPUs (AMD EPYC).", "r²SCAN relaxation (24 atoms, 25 k-points, 4 steps): 8 s on 16 vCPUs (AMD EPYC).", "r²SCAN single point with band energies (24 atoms, 25 k-points, bands at 27 k-points): 8 s on 16 vCPUs (AMD EPYC).", "r²SCAN single point with band energies (24 atoms, 25 k-points, bands at 5 k-points): 25 s on 4 vCPUs (Intel Xeon).", "Together these used 13 vCPU-minutes."]}}